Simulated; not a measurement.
{"material": "P6₃/mmc Re(0001) on Fm-3m Fe₃Al(111)", "family": "joints between two conductors", "design": {"substrate": "Fe3Al", "film": "Re", "fit": 1}, "method": "One abrupt interface between two stoichiometric slabs in vacuum, at 0 K, with the film strained to the substrate. Indices are on the axes of each space group's standard setting. Each crystal was relaxed beforehand in r²SCAN+rVV10 in VASP. The learned potential PET-MAD ranked its faces and endings, and with D3 chose the arrangement, and but for magnetic metals and some other magnets set the film's thinning and inner displacements and each slab's far face, which DFT holds as they are. r²SCAN+rVV10 in our DFT code (PAW, 480 eV, dipole correction) relaxed up to 6 Å on each side of the interface, and the same atoms of each slab alone, for up to three pairs of endings. The values are those of the pair with the highest work of separation less the cost of its two cuts, which is the potential's less what the bare slabs gain in DFT.", "check_against_measurements": {"summary": "The works were compared with published values for 30 pairs. The 6 pairs of solid elements, whose values rest on estimated surface energies, were 0.27 J/m² off (root mean square), but the 24 of a metal on a carbide, nitride or boride, mostly measured as liquid drops and then raised by 28% (the median by which the solid metals' calculated surface energies exceed their liquids' measured surface tensions), were 1.3 J/m² too high on average, and their differences hardly beat predicting none (1.15 against 1.26 J/m²). The work functions of 41 faces, nearly all of elements, were 0.31 eV off, and 0.11 eV too low on average. Works between other compounds, and the distance, are unchecked. About a fifth of the library was added after this comparison: most of its magnets, ordered alloys and semimetals, every crystal of over 24 atoms, and those with Pr, Nd or a noble gas.", "properties": {"work of separation": {"bar": "missed, with an error in a change of 1.18 J/m², against a bar of 0.45 and 1.44 for predicting no change", "least_change_taken_as_resolved": "1.45 J/m²"}, "contact potential": {"bar": "missed, with an error in a change of 0.41 eV, against a bar of 0.30 and 0.82 for predicting no change", "least_change_taken_as_resolved": "0.45 eV"}}}, "warnings": ["r²SCAN often makes a magnetic metal's moments too large, as it may Fe₃Al's.", "Nothing tests how far the two crystals would react in time, or whether this interface could be grown. Other faces, endings or oxygen contents can give very different values."], "substrate": {"formula": "Fe3Al", "space_group": "Fm-3m", "lattice_lengths_A": [5.755, 5.755, 5.755], "face": "(111)", "cells_in_the_ending": 1, "outer_planes_before_relaxing": "Fe, Fe at 0.8 Å, Fe at 1.7 Å, Al at 2.5 Å", "on_the_relaxed_bare_face": "each element's outermost atom lies at a depth of 0.0 Å for Fe and 2.5 Å for Al", "bare_work_function_eV": 3.79}, "film": {"formula": "Re", "space_group": "P6_3/mmc", "lattice_lengths_A": [2.751, 2.751, 4.448], "face": "(0001)", "cells_in_the_ending": 1, "outer_planes_before_relaxing": "Re, Re at 2.2 Å", "note": "The lattice lengths are the unstrained crystal's, and the bare levels the strained film's.", "bare_work_function_eV": 5.25}, "fit": "7 cells of Re(0001) on 3 of Fe₃Al(111), with [1-540] along [1-21], in 43.0 Å² and 90 atoms; the film is strained by −3.2% and −3.2% in the plane and +1.7% along its normal", "values": {"work_of_separation_J_per_m2": 4.25, "shortest_distance_across_A": 2.42, "contact_potential_eV": 1.46}, "standard_errors": {"work_of_separation_J_per_m2": 0.15, "contact_potential_eV": 0.33, "shortest_distance_across_A": 0.06}, "definitions": {"work_of_separation_J_per_m2": "The energy to part the interface into two relaxed slabs, with the film still strained.", "shortest_distance_across_A": "The shortest distance between an atom of the substrate and one of the film.", "contact_potential_eV": "The film's work function less the substrate's, on the bare faces that join.", "standard_errors": "Rough allowances for tied endings, a field in a slab, charge in r²SCAN's bands or a semimetal's gap on the k-mesh. They aren't statistical, and leave out the method's own error."}, "search": ["the learned potential PET-MAD, with D3's dispersion, relaxed 48 placings of 3 pairs of endings, and has a work of separation of 5.87 J/m² for this one", "Fe₃Al ends, before relaxing and in one cell of its face, in Fe, Fe at 0.8 Å, Fe at 1.7 Å, Al at 2.5 Å", "Re ends, before relaxing and in one cell of its face, in Re, Re at 2.2 Å", "the potential has no spin, and was given Cr in place of Fe", "in the search, magnetic Fe₃Al kept its bulk's structure throughout"], "other_endings": ["in the same DFT with Fe₃Al ending in Al, Fe at 0.8 Å, Fe at 1.7 Å, Fe at 2.5 Å, which ranks 0.01 J/m² behind: contact potential +0.79 eV and work of separation 4.54 J/m², with a bare work function of 4.46 eV for Fe₃Al and Re–Al nearest across (its joined cell's furthest atom, of Re, moved 0.77 Å)", "in the same DFT with Fe₃Al ending in Fe, Fe at 0.8 Å, Al at 1.7 Å, Fe at 2.5 Å, which ranks 0.09 J/m² behind: contact potential +1.43 eV and work of separation 4.55 J/m², with a bare work function of 3.81 eV for Fe₃Al and Re–Fe nearest across (its joined cell's furthest atom, of Fe, moved 0.51 Å)", "another pair of endings ties with the first, in this ranking or in the potential's alone, so its values could have come first"], "bonding": "shortest distance across 2.42 Å (Re–Fe, the film's atom first); contacts within 1.17 times their covalent radii and 0.7 Å of both atoms' shortest: Re–Fe 51.1 per nm² at 2.42–3.06 Å", "magnetism": ["bulk Fe₃Al is ferromagnetic, with 2.6 µB on Fe and 7.3 µB for each formula unit, which came lowest from 10 collinear starts in VASP's r²SCAN before it was relaxed, by 131 meV for each magnetic atom; longer and non-collinear orders weren't tried, and the real crystal's may differ", "in our DFT code's spheres, which differ from VASP's, its magnetic atoms nearest the interface have 2.4 to 2.9 µB on Fe, against 2.7 to 3.2 µB on Fe at the bare face; inside the slab they have 2.6 µB on Fe", "with spins started as in the bulk, the joined cell has 87.6 µB, and its parts 90.9"], "moments_of_the_structures_atoms_bohr_magnetons": [-0.15, 2.65, 2.71, 2.65, -0.11, 2.56, 2.64, 2.58, -0.09, 2.61, 2.63, 2.36, -0.1, 2.77, 2.4, 2.45, -0.15, 2.64, 2.71, 2.65, -0.11, 2.56, 2.64, 2.58, -0.11, 2.61, 2.62, 2.46, -0.1, 2.78, 2.59, 2.45, -0.15, 2.65, 2.71, 2.65, -0.11, 2.57, 2.64, 2.58, -0.11, 2.62, 2.62, 2.72, -0.1, 2.77, 2.87, 2.45, 0.0, -0.01, 0.0, 0.02, -0.01, -0.17, 0.0, 0.0, 0.0, -0.01, -0.01, -0.05, 0.0, 0.0, 0.0, -0.01, -0.03, -0.03, 0.0, 0.0, 0.01, -0.01, -0.05, -0.05, 0.0, 0.0, 0.0, -0.01, -0.03, -0.04, 0.0, 0.0, 0.0, -0.01, -0.03, -0.03, 0.0, 0.0, 0.0, -0.01, -0.01, -0.03], "structure": {"cell_A": [[0.0, 7.048, 0.0], [-6.104, -3.524, 0.0], [0.0, 0.0, 40.32]], "symbols": "Al Fe Fe Fe Al Fe Fe Fe Al Fe Fe Fe Al Fe Fe Fe Al Fe Fe Fe Al Fe Fe Fe Al Fe Fe Fe Al Fe Fe Fe Al Fe Fe Fe Al Fe Fe Fe Al Fe Fe Fe Al Fe Fe Fe Re Re Re Re Re Re Re Re Re Re Re Re Re Re Re Re Re Re Re Re Re Re Re Re Re Re Re Re Re Re Re Re Re Re Re Re Re Re Re Re Re Re", "substrate_atoms": 48, "positions_from_the_learned_potential_A": [[-2.03, 1.17, 7.35], [-4.07, 2.35, 8.18], [-4.07, 0.0, 9.01], [-2.03, 1.17, 9.84], [-4.07, 2.35, 10.68], [-4.07, 0.0, 11.51], [-2.03, 1.17, 12.34], [-4.07, 2.35, 13.17], [-4.07, 0.0, 14.0], [-2.03, 1.17, 14.83], [-4.07, 2.35, 15.66], [-4.07, 0.0, 16.49], [-2.03, 1.17, 17.32], [-4.07, 2.35, 18.15], [-4.07, 0.0, 18.98], [-2.03, 1.17, 19.81], [-4.07, -2.35, 7.35], [-6.1, -1.17, 8.18], [-6.1, 3.52, 9.01], [-4.07, -2.35, 9.84], [-6.1, -1.17, 10.68], [-6.1, 3.52, 11.51], [-4.07, -2.35, 12.34], [-6.1, -1.17, 13.17], [-6.1, 3.52, 14.0], [-4.07, -2.35, 14.83], [0.0, 2.35, 15.66], [-6.1, 3.52, 16.49], [-4.07, -2.35, 17.32], [0.0, 2.35, 18.15], [0.0, 0.0, 18.98], [-4.07, -2.35, 19.81], [-0.0, 4.7, 7.35], [-2.03, 5.87, 8.18], [-2.03, 3.52, 9.01], [-0.0, 4.7, 9.84], [-2.03, 5.87, 10.68], [-2.03, 3.52, 11.51], [-6.1, 1.17, 12.34], [-2.03, 5.87, 13.17], [-2.03, 3.52, 14.0], [-6.1, 1.17, 14.83], [-2.03, 5.87, 15.66], [-2.03, 3.52, 16.49], [-6.1, 1.17, 17.32], [-2.03, 5.87, 18.15], [-2.03, 3.52, 18.98], [-6.1, 1.17, 19.81], [-2.61, 0.5, 32.97], [-4.07, -0.01, 30.77], [-2.61, 0.5, 28.49], [-4.07, -0.01, 26.2], [-2.6, 0.44, 23.94], [-4.07, -0.0, 21.5], [-4.36, -1.52, 32.97], [-5.81, -2.02, 30.77], [-4.36, -1.52, 28.49], [-5.8, -2.05, 26.24], [-4.41, -1.49, 23.94], [-5.94, -1.92, 21.24], [-1.74, 5.03, 32.97], [-3.2, 4.52, 30.77], [-1.74, 5.03, 28.49], [-3.19, 4.54, 26.23], [-1.72, 5.06, 24.1], [-3.17, 4.54, 21.93], [-6.1, 3.52, 32.97], [-1.45, -0.51, 30.77], [-6.1, 3.52, 28.49], [-1.43, -0.49, 26.25], [-6.1, 3.52, 23.47], [-1.47, -0.67, 21.23], [-3.49, 3.01, 32.97], [-4.94, 2.51, 30.77], [-3.49, 3.01, 28.49], [-4.96, 2.51, 26.24], [-3.52, 3.02, 24.1], [-4.79, 2.58, 21.23], [-0.87, 2.51, 32.97], [-2.32, 2.01, 30.77], [-0.87, 2.51, 28.49], [-2.33, 2.0, 26.23], [-0.85, 2.48, 24.1], [-2.34, 2.03, 21.93], [-5.23, 1.0, 32.97], [-0.58, 4.02, 30.77], [-5.23, 1.0, 28.49], [-0.57, 4.01, 26.23], [-5.18, 1.04, 23.94], [-0.58, 4.0, 21.93]], "relaxed_positions_A": [[-2.03, 1.17, 7.35], [-4.07, 2.35, 8.18], [-4.07, 0.0, 9.01], [-2.03, 1.17, 9.84], [-4.07, 2.35, 10.68], [-4.07, 0.0, 11.51], [-2.03, 1.17, 12.34], [-4.07, 2.35, 13.17], [-4.07, 0.0, 14.0], [-2.03, 1.17, 14.82], [-4.05, 2.36, 15.67], [-4.07, -0.0, 16.39], [-2.05, 1.08, 17.26], [-3.97, 2.45, 18.33], [-4.06, -0.0, 18.77], [-2.12, 1.03, 19.68], [-4.07, -2.35, 7.35], [-6.1, -1.17, 8.18], [-6.1, 3.52, 9.01], [-4.07, -2.35, 9.84], [-6.1, -1.17, 10.68], [-6.1, 3.52, 11.51], [-4.07, -2.35, 12.34], [-6.1, -1.17, 13.17], [-6.1, 3.52, 14.0], [-4.07, -2.35, 14.82], [-0.02, 2.36, 15.67], [-6.11, 3.53, 16.47], [-4.15, -2.29, 17.26], [-0.13, 2.39, 18.33], [-0.0, -0.0, 18.92], [-4.14, -2.2, 19.68], [0.0, 4.7, 7.35], [-2.03, 5.87, 8.18], [-2.03, 3.52, 9.01], [0.0, 4.7, 9.84], [-2.03, 5.87, 10.68], [-2.03, 3.52, 11.51], [-6.1, 1.17, 12.34], [-2.03, 5.87, 13.17], [-2.03, 3.52, 14.0], [-6.1, 1.18, 14.81], [-2.03, 5.86, 15.67], [-2.04, 3.53, 16.62], [-6.01, 1.21, 17.26], [-2.0, 5.73, 18.33], [-2.03, 3.52, 19.49], [-5.93, 1.17, 19.68], [-2.62, 0.5, 32.91], [-4.07, -0.0, 30.71], [-2.62, 0.5, 28.44], [-4.07, -0.0, 26.16], [-2.61, 0.43, 23.89], [-4.07, -0.0, 21.33], [-4.36, -1.51, 32.91], [-5.82, -2.02, 30.71], [-4.36, -1.51, 28.44], [-5.8, -2.04, 26.22], [-4.43, -1.48, 23.88], [-5.99, -1.96, 21.27], [-1.75, 5.03, 32.91], [-3.2, 4.53, 30.71], [-1.75, 5.03, 28.44], [-3.2, 4.55, 26.17], [-1.71, 5.07, 23.99], [-3.18, 4.6, 21.89], [-6.11, 3.52, 32.91], [-1.46, -0.51, 30.71], [-6.11, 3.52, 28.44], [-1.44, -0.48, 26.22], [-6.11, 3.52, 23.53], [-1.41, -0.7, 21.26], [-3.49, 3.02, 32.91], [-4.94, 2.52, 30.71], [-3.49, 3.02, 28.44], [-4.97, 2.52, 26.22], [-3.54, 3.03, 24.0], [-4.8, 2.64, 21.27], [-0.87, 2.52, 32.91], [-2.33, 2.01, 30.71], [-0.87, 2.52, 28.44], [-2.34, 2.01, 26.18], [-0.86, 2.47, 24.0], [-2.4, 1.98, 21.89], [-5.23, 1.0, 32.91], [-0.58, 4.03, 30.71], [-5.23, 1.01, 28.44], [-0.57, 4.02, 26.18], [-5.17, 1.05, 23.88], [-0.52, 3.97, 21.88]], "largest_force_eV_per_A": 0.044}, "run_times": ["structure search with the learned potential PET-MAD and D3 (90 atoms): 138 s on 16 vCPUs (AMD EPYC).", "r²SCAN+rVV10 relaxation of a slab in our DFT code, 8 runs (42 to 90 atoms): 220 to 3,889 s each on 16 vCPUs (AMD EPYC, Intel Xeon).", "r²SCAN+rVV10 single point of a slab in our DFT code, 3 runs (90 atoms): 500 to 750 s each on 60 vCPUs (Intel Xeon).", "r²SCAN+rVV10 single point of a slab in our DFT code, 4 runs (42 to 48 atoms): 49 to 152 s each on 16 vCPUs (AMD EPYC, Intel Xeon)."]}